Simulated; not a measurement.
{"formula": "Mg2(BO3)F", "space_group": "R-3c", "property": "refractive index and optical absorption", "method": {"name": "r²SCAN by independent particles, moved to HSE06's gap, without excitons, local fields, phonons or spin–orbit coupling", "program": "dft", "known_error": "In our tests on 54 crystals with direct gaps over 1.2 eV, it missed the refractive index measured below the gap by 3% on average, while Abbe numbers were about a quarter too high, and absorption near the edge was often only half the measured."}, "notes": ["The onsets share the error of HSE06's gap. In our tests on 19 crystals other than halides to which it gave over 6 eV, HSE06 missed the measured gap, mostly an edge of absorption, by 0.65 eV on average, and was usually too narrow.", "The remaining notes are on the crystal's structure and ground state.", "The gap in r²SCAN is typically 20 to 30% too narrow, by our tests."], "values": {"refractive_index_at_long_wavelengths": 1.39, "electronic_permittivity": 1.92, "refractive_index_at_589_nm": 1.39, "refractive_index_at_589_nm_by_polarisation": {"across c": 1.41, "along c": 1.36}, "birefringence_at_long_wavelengths": 0.05, "birefringence_at_589_nm": 0.052, "abbe_number": 71, "onset_of_direct_absorption_at_1_per_μm_eV": 6.75, "onset_above_band_gap_eV": 0.54, "onset_of_direct_absorption_at_10_per_μm_eV": 9.05, "direct_absorption_at_589_nm_per_μm": 0, "efficiency_of_an_ideal_solar_cell_0.5_μm_thick_by_direct_absorption_percent": 0.0}, "structure": {"cell": {"a": 4.969, "c": 31.071}, "sites": [["Mg", "12c", 0, 0, 0.0601], ["B", "6a", 0, 0, 0.25], ["O", "18e", 0.277, 0, 0.25], ["F", "6b", 0, 0, 0]], "relaxed_in": "r²SCAN", "starting_structure": "a calculated one from the Open Quantum Materials Database"}, "ground_state": {"method": "r²SCAN", "program": "dft", "energy_above_hull_meV_per_atom": 103, "magnetic_order": "none"}, "notes_on_the_results": {"notes": ["Every transition is moved up by 1.08 eV, which makes the least direct gap 6.51 eV, as in HSE06. The band gap in HSE06 is 6.20 eV, and without phonons nothing is absorbed between the two.", "The transition across r²SCAN's least direct gap, at Γ, is weak: its Kane energy 2|p|²/m is 0.54 eV, as a mean over polarisations (0.81 across c and 0.00 along c). That is summed over the 2 transitions within about 0.03 eV of the lowest. The first transition at that point whose mean Kane energy is 1 eV or more lies 0.64 eV higher.", "Some polarisation reaches 1 per μm at 6.62 eV, and at 7.38 eV all of them do, a spread of 0.75 eV. By axis, it is first reached at 6.62 eV across c and 7.38 eV along c.", "Up to 14 eV, the mean ε₂, smoothed by 0.1 eV, has peaks of 2.7 at 10.2 eV and 2.1 at 10.9 eV.", "The remaining notes are on the crystal's structure and ground state.", "Another structure of this formula, a measured one (COD 1511118) in space group Pnma, lies 99 meV per atom below the crystal."]}, "run_times": {"this_property": ["HSE06 single point with band energies (14 atoms, 32 k-points, bands at 1 k-point): 13 s on 16 vCPUs (AMD EPYC).", "r²SCAN single point with independent-particle optics (14 atoms, 100 k-points, 94 bands, k·p interpolation between the k-points): 33 s on 4 vCPUs (AMD EPYC).", "r²SCAN single point with independent-particle optics (14 atoms, 100 k-points, 1 k-point for the optics, 29 empty bands): 8 s on 4 vCPUs (AMD EPYC).", "Together these used 6.2 vCPU-minutes."]}}